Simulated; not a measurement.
{"series": "on hydroxylated rutile SnO₂(110), with 4.7 terminal OH and 4.7 bridging OH per nm²: SnCl₄ loses one Cl after another, the first as it arrives from the gas", "what_changes": "the number of ligands already lost", "about": "These values are gathered from the members' own records, and the series may have further members that aren't given here. A pair of members is compared in the methods that have both. The methods disagree on it if two put it in opposite orders, each by more than any stated margin, and it's otherwise too close to tell if one is within that margin. Signs are counted likewise. A percentage is null where the mean size is within the margin. Agreement between methods doesn't show that they're right.", "quantities": [{"quantity": "the largest rise on the whole way from the reactants to the products, any desorption included, in eV", "methods_and_checks": ["Plane-wave PAW DFT on slabs in the DFT code, with no zero-point terms. A learned potential proposed the structures, r²SCAN+rVV10 converged them, and any other method is a single point on those. This sort of step missed our check against measurements. Against 4 measured apparent activation energies, of silanes with silica's OH and of water with Al–CH₃, with zero-point terms added, r²SCAN+rVV10 was off by 0.27 eV on average (31% of their mean size), and too low in 2. On the same structures the error was 0.26 eV (30%) in HSE06-D3(BJ), 0.28 eV (33%) in rev-vdW-DF2, 0.48 eV (56%) in RPBE. Of 5 differences over 0.3 eV between those cases, r²SCAN+rVV10 had the right sign in 3, and was off by 0.45 eV (55%) on average. One reference was measured in supercritical CO₂, and one is our slope through two measured rates. No barrier of a metal precursor, or on a nitride, was checked. As a rough test of energies, one molecule's ligand exchanges in r²SCAN+rVV10 released this share of a whole cycle's measured heat, which includes the film's condensation: 72% for Al₂O₃. RPBE has no dispersion term, so can put a state that dispersion binds, as it does a large adsorbed molecule, far too high. The methods' agreement is therefore also counted without it."], "members": [{"member": "0", "note": "No saddle was found. Its own record lists a doubt. Its path starts with one bond already parted, for which no saddle was located.", "r²SCAN+rVV10": 1.22, "HSE06-D3(BJ)": 1.19, "rev-vdW-DF2": 0.92, "RPBE": 0.94, "ωB97M-V": 1.22}, {"member": "1", "r²SCAN+rVV10": 1.31, "HSE06-D3(BJ)": 1.32, "rev-vdW-DF2": 1.12, "RPBE": 0.95, "ωB97M-V": 1.31}], "agreement": {"margin": 0.03, "all methods but RPBE": {"on_each_member's_sign": {"agree": 2, "disagree": 0}, "on_each_pair's_order": {"agree": 1, "disagree": 0}}, "all methods": {"on_each_member's_sign": {"agree": 2, "disagree": 0}, "on_each_pair's_order": {"agree": 0, "disagree": 0, "too_close_to_tell": 1}}, "HSE06-D3(BJ) against r²SCAN+rVV10": {"on_each_member's_sign": {"agree": 2, "disagree": 0}, "on_each_pair's_order": {"agree": 1, "disagree": 0}, "mean_difference": -0.01, "mean_absolute_difference_as_percent_of_the_mean_size": 1.6, "mean_absolute_difference_in_changes_between_members_as_percent_of_their_mean_size": 44.4}, "rev-vdW-DF2 against r²SCAN+rVV10": {"on_each_member's_sign": {"agree": 2, "disagree": 0}, "on_each_pair's_order": {"agree": 1, "disagree": 0}, "mean_difference": -0.245, "mean_absolute_difference_as_percent_of_the_mean_size": 19.4, "mean_absolute_difference_in_changes_between_members_as_percent_of_their_mean_size": 122.2}, "ωB97M-V against r²SCAN+rVV10": {"on_each_member's_sign": {"agree": 2, "disagree": 0}, "on_each_pair's_order": {"agree": 1, "disagree": 0}, "mean_difference": 0.0, "mean_absolute_difference_as_percent_of_the_mean_size": 0.0, "mean_absolute_difference_in_changes_between_members_as_percent_of_their_mean_size": 0.0}, "RPBE against r²SCAN+rVV10": {"on_each_member's_sign": {"agree": 2, "disagree": 0}, "on_each_pair's_order": {"agree": 0, "disagree": 0, "too_close_to_tell": 1}, "mean_difference": -0.32, "mean_absolute_difference_as_percent_of_the_mean_size": 25.3, "mean_absolute_difference_in_changes_between_members_as_percent_of_their_mean_size": 88.9}}}, {"quantity": "the reaction energy, in eV", "methods_and_checks": ["Plane-wave PAW DFT on slabs in the DFT code, with no zero-point terms. A learned potential proposed the structures, r²SCAN+rVV10 converged them, and any other method is a single point on those. This sort of step missed our check against measurements. Against 4 measured apparent activation energies, of silanes with silica's OH and of water with Al–CH₃, with zero-point terms added, r²SCAN+rVV10 was off by 0.27 eV on average (31% of their mean size), and too low in 2. On the same structures the error was 0.26 eV (30%) in HSE06-D3(BJ), 0.28 eV (33%) in rev-vdW-DF2, 0.48 eV (56%) in RPBE. Of 5 differences over 0.3 eV between those cases, r²SCAN+rVV10 had the right sign in 3, and was off by 0.45 eV (55%) on average. One reference was measured in supercritical CO₂, and one is our slope through two measured rates. No barrier of a metal precursor, or on a nitride, was checked. As a rough test of energies, one molecule's ligand exchanges in r²SCAN+rVV10 released this share of a whole cycle's measured heat, which includes the film's condensation: 72% for Al₂O₃. RPBE has no dispersion term, so can put a state that dispersion binds, as it does a large adsorbed molecule, far too high. The methods' agreement is therefore also counted without it."], "members": [{"member": "0", "note": "Its own record lists a doubt.", "r²SCAN+rVV10": -0.06, "HSE06-D3(BJ)": -0.15, "rev-vdW-DF2": 0.15, "RPBE": 0.81, "ωB97M-V": -0.11}, {"member": "1", "r²SCAN+rVV10": 1.31, "HSE06-D3(BJ)": 1.32, "rev-vdW-DF2": 1.12, "RPBE": 0.8, "ωB97M-V": 1.31}], "agreement": {"margin": 0.03, "all methods but RPBE": {"on_each_member's_sign": {"agree": 1, "disagree": 1}, "on_each_pair's_order": {"agree": 1, "disagree": 0}}, "all methods": {"on_each_member's_sign": {"agree": 1, "disagree": 1}, "on_each_pair's_order": {"agree": 0, "disagree": 0, "too_close_to_tell": 1}}, "HSE06-D3(BJ) against r²SCAN+rVV10": {"on_each_member's_sign": {"agree": 2, "disagree": 0}, "on_each_pair's_order": {"agree": 1, "disagree": 0}, "mean_difference": -0.04, "mean_absolute_difference_as_percent_of_the_mean_size": 7.3, "mean_absolute_difference_in_changes_between_members_as_percent_of_their_mean_size": 7.3}, "rev-vdW-DF2 against r²SCAN+rVV10": {"on_each_member's_sign": {"agree": 1, "disagree": 1}, "on_each_pair's_order": {"agree": 1, "disagree": 0}, "mean_difference": 0.01, "mean_absolute_difference_as_percent_of_the_mean_size": 29.2, "mean_absolute_difference_in_changes_between_members_as_percent_of_their_mean_size": 29.2}, "ωB97M-V against r²SCAN+rVV10": {"on_each_member's_sign": {"agree": 2, "disagree": 0}, "on_each_pair's_order": {"agree": 1, "disagree": 0}, "mean_difference": -0.025, "mean_absolute_difference_as_percent_of_the_mean_size": 3.6, "mean_absolute_difference_in_changes_between_members_as_percent_of_their_mean_size": 3.6}, "RPBE against r²SCAN+rVV10": {"on_each_member's_sign": {"agree": 1, "disagree": 1}, "on_each_pair's_order": {"agree": 0, "disagree": 0, "too_close_to_tell": 1}, "mean_difference": 0.18, "mean_absolute_difference_as_percent_of_the_mean_size": 100.7, "mean_absolute_difference_in_changes_between_members_as_percent_of_their_mean_size": 100.7}}}]}